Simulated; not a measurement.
{"formula": "Na3Tl(NO3)4", "space_group": "R32", "property": "spin–orbit splittings at the band edges", "method": {"name": "r²SCAN with spin–orbit coupling", "program": "dft", "known_error": "In our tests on 11 semiconductors with no atom heavier than tellurium, r²SCAN's split-off energies were typically 5% under the measured ones (in Carrier and Wei, arXiv:cond-mat/0403409), while its gaps are usually too narrow, and its spin splittings have had only one test against measurement (Sakano et al., arXiv:1205.3005)."}, "notes": ["The bands, and so the gap, were made self-consistent with spin–orbit coupling, with no atom moved.", "Coordinates of k are in the reciprocal axes of the conventional cell.", "The remaining notes are on the crystal's structure and ground state.", "The gap in r²SCAN is typically 20 to 30% too narrow, by our tests."], "structure": {"cell": {"a": 10.423, "c": 8.771}, "sites": [["Na", "9d", 0.5347, 0, 0], ["Tl", "3a", 0, 0, 0], ["N", "3b", 0, 0, 0.5], ["N", "9e", 0.467, 0, 0.5], ["O", "9e", 0.5876, 0, 0.5], ["O", "9e", 0.8798, 0, 0.5], ["O", "18f", 0.0158, 0.2163, 0.8054]], "relaxed_in": "r²SCAN", "starting_structure": "a calculated one from the Alexandria database"}, "values": {"r²SCAN_gap_without_the_coupling_eV": 3.56, "r²SCAN_gap_with_the_coupling_eV": 3.51, "valence_top_at": "zone-boundary point k = (0, 1, 0.5)", "conduction_bottom_at": "near k = (0, 0, 0.25)", "valence_spin_splitting_meV": 0, "valence_spin_splitting_coefficient_α_eV_Å": "under 0.05", "conduction_spin_splitting_meV": 64, "conduction_spin_splitting_coefficient_α_eV_Å": 0.18}, "ground_state": {"method": "r²SCAN", "program": "dft", "energy_above_hull_meV_per_atom": 17, "magnetic_order": "none"}, "notes_on_the_results": {"notes": ["Without the coupling, neither edge is a threefold level that lies clear of the other bands, so no split-off energy is given.", "Spins at the valence edge: the band's two branches lie within 1 meV of each other. Near the zone-boundary point k = (0, 1, 0.5) they have no splitting that is linear in k, or one with a coefficient under 0.05 eV Å. The fit gives about 0.005, which is too small to be resolved here.", "Spins at the conduction edge: the band's two branches lie 64 meV apart. The edge lies 0.179 Å⁻¹ from Γ, where time reversal makes them meet, and 16 meV lower than the band there. Near Γ they part by 2αk, with a linear coefficient α of 0.18 eV Å along [0 0 1] and next to nothing across it. The spins keep mostly to one axis, along [0 0 1]. Their component along it makes up 100% of their squared length, with each direction of k weighted by its splitting squared. Rashba's pattern makes up 0% of the spins' squared length, with the same weights."]}, "run_times": {"this_property": ["r²SCAN+SOC single point with band energies (20 atoms, 54 k-points, with a search for the band edges over many further k-points): 49 s on 16 vCPUs (Intel Xeon)."]}}